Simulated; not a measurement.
{"title": "A matched pair for the selective deposition of Mo: MoCl₅, with no inhibitor, on Mo(110) and on Si₂N₂O", "precursor": "MoCl₅ [molybdenum pentachloride]", "co-reactant": "H₂ [hydrogen]", "series": ["Selective deposition: each precursor, with no inhibitor, on two surfaces. The first is bare Mo(110), and the second is amorphous Si₂N₂O with 1.7 NH₂, 3.4 OH and 3.4 NH per nm²", "Selective deposition: MoCl₅ [molybdenum pentachloride], with no inhibitor, on two surfaces. The first is bare Mo(110), and the second is each member in turn"], "method": "Plane-wave PAW DFT, on periodic slabs. Learned potentials quenched any glass and proposed the poses and paths, and r²SCAN+rVV10 refined the lowest, so it gives the structures, bond lengths and charges. The other functionals' energies are single points on those structures, with hybrids only where the slab has a gap. A lower pose or path may exist, and only a few sorts of first reaction were searched.", "known_errors": "Such calculations failed our test of whether they predict a measured selectivity. A kinetic rule, which we fixed beforehand, turned their energies into a call of growth on one surface, on the other, or with no selectivity. It was right for 22 of 50 published cases (44%), where always saying “no selectivity” is right for 25. Of the 25 selective cases it got 6 and had 3 backwards, and it called 9 of the other 25 selective. Where all the functionals agreed it was right for 19 of 38. On 24 further cases it got 11, as does that same guess. This tests the slabs, the energies and that rule together, and says nothing of any one energy's accuracy. The simpler comparisons of rates that are given here weren't tested themselves, and neither they nor the methods' agreement should be read as a forecast of whether or where a film grows. Each surface is one small, ideal patch, which is taken to stay as it is. A rate is that of the most reactive site that was found, however scarce, so a face with few such sites can seem as reactive as one with many. Steps, grain boundaries, dirt, later reactions, the precursor's decomposition in the gas and the growth of nuclei are left out, so a ratio of first steps' rates isn't a film's selectivity. This method's transition states missed our check against measurements: r²SCAN+rVV10 put 18 of 19, mostly of small molecules on silicon and metals, lower against the gas than experiments do, and was off by 0.38 eV on average (76% of their mean size, or 3.7 decades in a rate at 250 °C), and rev-vdW-DF2 by 0.30 eV (59%). A second check judged r²SCAN+rVV10's mean errors by pass marks that we fixed beforehand. Its measurements are mostly of small molecules, and its desorptions mostly of weakly bound ones, near 200 K. The 55 free-energy barriers to desorption from metals were 22% off, mostly too high, which passes, but is no better than guessing one value for all (rev-vdW-DF2 was 30% off, mostly too low, and misses). Without Au and Ag r²SCAN+rVV10's error is 32%, which would miss. The 31 on bare oxides and graphite were 18% off, which passes (rev-vdW-DF2 was 29% off, and misses). The 20 prefactors of desorption were 1.5 decades off, mostly too high, which only just passes, but is no better than guessing one value for all. The 16 free-energy barriers to a first reaction on metals were 26% off, mostly too low, which misses (rev-vdW-DF2 was 26% off, mostly too low, and misses). The 14 free-energy barriers to a layer's decomposition on metals were 51% off, mostly too high, which misses, and is no better than guessing one value for all (rev-vdW-DF2 was 50% off, and misses). The worst was four times too high, in a perfect layer that left its fragments no free site, and 3 more layers gave no value. The 10 chances that a precursor reacts at a collision were 4.2 decades off, too high in 8, which misses, and is no better than guessing one value for all (rev-vdW-DF2 was 4.0 decades off, too high in 8, and misses). About half of those references are our estimates from the dose that saturates a face, whereas the calculation is for its best site. The 12 chances that H₂ or CH₄ reacts at a collision with a metal were 1.6 decades off, too high in 12, which passes (rev-vdW-DF2 was 1.0 decades off, too high in 10, and passes). The 43 full layers' densities were 27% off, which misses. On metals the outcome was right for 42 of 43 molecules that react on heating, and 18 of 27 that leave whole, which misses. Another 5 of its slowest cases hadn't ended. No rate was checked for a precursor of Mo, Ru or Hf, on a native oxide, or for any precursor on a layer. The Si₂N₂O slab isn't in its lowest form. The values here count from the slab as it was prepared, unless they say otherwise.", "definitions": "Energies are electronic ones, in eV, with no zero-point term. A binding energy, a top and a reaction energy count from the surface and the molecule apart, and are negative where they lie lower. A reaction's top is its highest saddle, or what stands in for one, and its products may lie higher still. Its barrier is that top above the whole molecule's bound state, as it's given. No barrier was searched between that state and the gas or a path's start, so the desorption barrier is taken as the binding's size. A reaction's values are those of the site where its path was followed, and its product may lie lower at another. A table of the fastest reaction's rates takes each method's own fastest at each temperature. A star marks what is bound to the surface, and ·H a molecule or ligand that has taken up a hydrogen.", "rates": {"about": "Rates are by transition-state theory, from each named method's energies on r²SCAN+rVV10's structures, with a value for each temperature. The spread is the range of the methods' logarithms. rev-vdW-DF2 and optB88-vdW are close kin, so their agreement shows little. Gases are ideal, with their translation, rigid rotation, symmetry number and spin. Calculated vibrations are r²SCAN+rVV10's harmonic ones, of the whole molecule and of the surface's light atoms that it engages. A small imaginary one counts as real, and any under 50 cm⁻¹ is raised to that. Estimated vibrations come from a rule of ours, which turns a gas's rigid motions into soft vibrations and is fitted to calculated ones, so their prefactors are only typical ones. On 919 calculated states, most of them outside that fit, it misses the free energy's thermal part by 12% on average (about 13-fold in a rate at 280 °C), and by far more with bulky ligands, so it's shifted to match a like calculated state where there is one. Every site is taken to cover 0.2 nm², to match the calculated one, to ignore its neighbours and to trap each molecule that strikes it while it's empty. Desorption follows from that by detailed balance. “At once” marks a constant over kT/h, about 10¹³ s⁻¹, where this theory fails and no spread is given. A reaction's rate is how fast an unreacted site is converted for good, if that were its only reaction. A product can fall back until its by-product leaves, or until a further step uses it up, which is assumed to take a second. Only the time that a site spends unreacted is counted, so a rate can exceed that step's. A reaction with no barrier, whose product lies below the bound molecule, is taken straight from the gas, with no wait as that molecule, so its rate is an upper limit. An H atom that splits off an arriving molecule on a metal is assumed not to return. The rate includes the wait for a molecule, so it can't exceed the collisions, and methods that all reach that limit may still differ on the barrier. Tunnelling, other conformers and a weakly bound molecule's free gliding are left out, so the spread isn't the whole error. These are single steps on an ideal face, and not rates of growth.", "celsius": [250, 400, 550], "pressures_Pa": {"precursor": 10, "co-reactant": 100}}, "surfaces": {"Mo(110)": {"is": "bare Mo(110)", "work_function_eV": {"r²SCAN+rVV10": 4.74}}, "Si₂N₂O": {"is": "amorphous Si₂N₂O with 1.7 NH₂, 3.4 OH and 3.4 NH per nm²", "note": "This is one patch of 1.2 nm² of one glass, whose sites differ from each other and from other patches'. Its top has tetrahedra that share an edge, which may be unusually reactive.", "slab's_band_edges_from_the_vacuum_eV": {"r²SCAN+rVV10": {"highest_filled": -5.58, "lowest_empty": -1.13}, "HSE06-D3(BJ)": {"highest_filled": -6.24, "lowest_empty": -1.03}}}}, "precursor_on_the_clean_surfaces": {"Mo(110)": {"cell": "1.12 nm², 64 atoms before the gas, 3×3 k-points and 510 eV", "doubts": ["Some of these results are doubtful; see the notes after them."], "whole_molecule": {"held_by": "4 bonds between its Mo and the face's Mo and 8 bonds between its Cl and the face's Mo", "shortest_distances_Å": {"its Mo to the face's Mo": 2.58, "its Cl to the face's Mo": 2.41}, "its_most_stretched_bond": "Mo–Cl, by 16%", "bader_charge_of_the_bound_molecule_e": -1.8, "binding_energy_eV": {"r²SCAN+rVV10": -6.78, "rev-vdW-DF2": -6.31, "optB88-vdW": -6.23, "spread": "0.55 eV (8%)"}, "vibrations": "calculated", "desorption": {"log10_prefactor_per_second_at_400_C": 17.4, "log10_rate_constant_per_second": {"r²SCAN+rVV10": [-46.6, -32.3, -23.3], "rev-vdW-DF2": [-42.0, -28.8, -20.4], "optB88-vdW": [-41.3, -28.2, -19.9], "spread": [5.3, 4.1, 3.4]}}}, "fastest_reaction_by_r²SCAN+rVV10_at_400_C": {"equation": "MoCl₅ → MoCl₄* + Cl*", "doubts": ["Some of these results are doubtful; see the notes after them."], "sort": "scission of its Mo–Cl bond", "bader_charge_of_the_gas's_atoms_at_its_end_e": -2.19, "reaction_energy_eV": {"r²SCAN+rVV10": -7.56, "rev-vdW-DF2": -6.98, "optB88-vdW": -6.85, "spread": "0.71 eV (9%)"}, "vibrations": "calculated", "notes_on_the_results": {"doubts": ["No barrier was found on the path to its product, so its rate is an upper limit."]}}, "log10_rate_of_the_fastest_reaction_per_site_per_second": {"r²SCAN+rVV10": [4.1, 4.1, 4.0], "rev-vdW-DF2": [4.1, 4.1, 4.0], "optB88-vdW": [4.1, 4.1, 4.0], "spread": [0.0, 0.0, 0.0]}, "notes_on_the_results": {"doubts": ["The search for poses also met a reacted state (MoCl₅ → MoCl₃* + Cl* + Cl*) at about -7.7 eV in r²SCAN+rVV10, below the bound molecule and every product on the surface that is given. No path to it is given, so the molecule may be held more firmly than these values and rates suggest."]}}, "Si₂N₂O": {"cell": "1.18 nm², 115 atoms before the gas, 1×1 k-points and 540 eV", "doubts": ["Some of these results are doubtful; see the notes after them."], "whole_molecule": {"held_by": "1 bond between its Mo and the face's O and 3 hydrogen bonds between its Cl and the face's H", "shortest_distances_Å": {"its Mo to the face's O": 1.85, "its Cl to the face's H": 2.13}, "its_most_stretched_bond": "Mo–Cl, by 7%", "bader_charge_of_the_bound_molecule_e": -0.43, "binding_energy_eV": {"r²SCAN+rVV10": -2.06, "rev-vdW-DF2": -1.83, "optB88-vdW": -2.07, "HSE06-D3(BJ)": -2.25, "spread": "0.42 eV (20%)"}, "vibrations": "calculated", "desorption": {"log10_prefactor_per_second_at_400_C": 18.7, "log10_rate_constant_per_second": {"r²SCAN+rVV10": [0.2, 4.3, 6.9], "rev-vdW-DF2": [2.3, 6.0, 8.3], "optB88-vdW": [0.1, 4.2, 6.9], "HSE06-D3(BJ)": [-1.6, 2.9, 5.8], "spread": [3.9, 3.1, 2.5]}}}, "fastest_reaction_by_r²SCAN+rVV10_at_400_C": {"equation": "O–H* + MoCl₅ → O–MoCl₄* + HCl", "doubts": ["Some of these results are doubtful; see the notes after them."], "sort": "exchange of its Cl with the face's O–H", "lengths_at_its_top_Å": {"O–H, parting": 4.22, "Mo–Cl, parting": 4.95, "Mo–O, forming": 1.79}, "barrier_eV": {"r²SCAN+rVV10": 1.2, "rev-vdW-DF2": 1.11, "optB88-vdW": 1.12, "HSE06-D3(BJ)": 1.16, "spread": "0.09 eV (7%)"}, "top_eV": {"r²SCAN+rVV10": -0.86, "rev-vdW-DF2": -0.72, "optB88-vdW": -0.94, "HSE06-D3(BJ)": -1.08, "spread": "0.36 eV (42%)"}, "reaction_energy_with_the_by_product_in_the_gas_eV": {"r²SCAN+rVV10": -0.78, "rev-vdW-DF2": -0.68, "optB88-vdW": -0.86, "HSE06-D3(BJ)": -1.07, "spread": "0.39 eV (50%)"}, "desorption_barrier_of_the_by_product_eV": {"r²SCAN+rVV10": 0.28, "rev-vdW-DF2": 0.23, "optB88-vdW": 0.28, "HSE06-D3(BJ)": 0.29, "spread": "0.06 eV (21%)"}, "vibrations": "calculated", "log10_prefactor_per_second_at_400_C": 14.5, "notes_on_the_results": {"doubts": ["Its saddle is very loose, or another motion's."]}}, "log10_rate_of_the_fastest_reaction_per_site_per_second": {"r²SCAN+rVV10": [3.5, 4.1, 4.0], "rev-vdW-DF2": [4.0, 4.0, 3.6], "optB88-vdW": [3.9, 4.1, 4.0], "HSE06-D3(BJ)": [3.7, 4.1, 4.0], "spread": [0.5, 0.1, 0.4]}, "other_reactions": [{"equation": "N–H* + MoCl₅ → N–MoCl₄* + HCl", "r²SCAN+rVV10": {"top_eV": -0.55, "reaction_energy_with_the_by_product_in_the_gas_eV": -0.39}, "notes_on_the_results": {"doubts": ["At its path's end the HCl has given its proton to another atom, so its desorption energy includes its forming again."]}}], "notes_on_the_results": {"doubts": ["One of the face's protons moved to, or well towards, another atom under the bound molecule. The binding includes that, and no barrier to it was searched for."]}}}, "co_reactant_on_the_clean_surface": {"Mo(110)": {"cell": "1.12 nm², 64 atoms before the gas, 3×3 k-points and 510 eV", "whole_molecule": {"held_by": "2 bonds between its H and the face's Mo", "shortest_distances_Å": {"its H to the face's Mo": 1.88}, "its_most_stretched_bond": "H–H, by 17%", "bader_charge_of_the_bound_molecule_e": -0.17, "binding_energy_eV": {"r²SCAN+rVV10": -0.5, "rev-vdW-DF2": -0.4, "optB88-vdW": -0.35, "spread": "0.15 eV (30%)"}, "vibrations": "calculated", "desorption": {"log10_prefactor_per_second_at_400_C": 14.4, "log10_rate_constant_per_second": {"r²SCAN+rVV10": [10.2, 11.2, 11.7], "rev-vdW-DF2": [11.1, 11.9, 12.3], "optB88-vdW": [11.6, 12.3, 12.6], "spread": [1.4, 1.1, 0.9]}}}, "fastest_reaction_by_r²SCAN+rVV10_at_400_C": {"equation": "H₂ → H* + H*", "doubts": ["Some of these results are doubtful; see the notes after them."], "sort": "scission of its H–H bond", "lengths_at_its_top_Å": {"H–H, parting": 1.06}, "bader_charge_of_the_gas's_atoms_at_its_end_e": -0.98, "barrier_eV": {"r²SCAN+rVV10": 0.05, "rev-vdW-DF2": 0.07, "optB88-vdW": 0.08, "spread": "0.03 eV"}, "top_eV": {"r²SCAN+rVV10": -0.45, "rev-vdW-DF2": -0.34, "optB88-vdW": -0.27, "spread": "0.18 eV (40%)"}, "reaction_energy_eV": {"r²SCAN+rVV10": -1.62, "rev-vdW-DF2": -1.41, "optB88-vdW": -1.33, "spread": "0.29 eV (18%)"}, "vibrations": "calculated", "log10_prefactor_per_second_at_400_C": 13.0, "notes_on_the_results": {"doubts": ["By r²SCAN+rVV10 at 400 °C its H could return within a second, so its rate holds only if that H is carried off."]}}, "log10_rate_of_the_fastest_reaction_per_site_per_second": {"r²SCAN+rVV10": [6.2, 6.2, 6.1], "rev-vdW-DF2": [6.2, 6.1, 6.0], "optB88-vdW": [6.2, 6.0, 5.9], "spread": [0.0, 0.2, 0.2]}}}, "comparison": {"about": "These are calculated steps on ideal slabs, and no forecast of whether or where a film grows, even where the methods agree. A rule that we built on such steps called 22 of 50 published cases of selective deposition rightly (44%), where always saying “no selectivity” gets 25. What follows comes from the same states as the rates above. The precursor's uptake is how often an empty site gains it for at least a second. Where the bound molecule stays that long, every collision is assumed to count, less any that a calculated saddle before that state turns back. Otherwise it's the collisions times the chance of its likeliest reaction that leaves its central atom there. It has a range where a product can fall back or carry that atom off, or where the whole molecule, if it ignored its neighbours, would fill most sites but leaves within a second, as the further step that uses that state up takes a second or no time. Where r²SCAN+rVV10 has a by-product leave within that second, its calculated exit is the further step, and gives no range.", "log10_of_the_precursor's_uptake_on_Mo(110)_over_that_on_Si₂N₂O": {"r²SCAN+rVV10": [0.0, 0.0, 0.1], "rev-vdW-DF2": [0.0, 0.1, 0.4], "optB88-vdW": [0.0, 0.0, 0.0], "spread": [0.0, 0.1, 0.4]}, "at_400_C": "By r²SCAN+rVV10, on Mo(110) the precursor binds by 6.8 eV and stays, and is assumed to be taken up at every collision, which is an upper limit, as any barrier on its way in is left out. On Si₂N₂O the precursor is taken up by reacting (O–H* + MoCl₅ → O–MoCl₄* + HCl), at about 10^4 s⁻¹. Its calculated uptake is within tenfold on the two by all 3 methods. It's over 1 s⁻¹ on both by all 3 methods."}, "run_times": {"about": "Measured hours of all the calculations that this pair draws on, most of which other records share. A card is a GPU.", "programs": ["dft", "dft", "PET-MAD-S 1.6.0", "simple-dftd3 1.7"], "r²SCAN+rVV10": {"core_hours": 359.86}, "rev-vdW-DF2": {"core_hours": 18.06}, "optB88-vdW": {"core_hours": 15.74}, "HSE06-D3(BJ)": {"core_hours": 21.76, "card_hours": 0.01}, "searches, and other runs": {"core_hours": 75.04, "card_hours": 0.1}}}